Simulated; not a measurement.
{"formula": "K4Ho3BiTe8", "space_group": "R-3m", "property": "vacancy", "of": {"defect": "K vacancy", "site": ["K", "3a", 0, 0, 0], "charge": 0}, "method": {"name": "r²SCAN+rVV10 supercell, relaxed in a fixed cell", "program": "our DFT code", "known_error": "In 25 pure metals the vacancy's energy was 0.3 eV from the measured one on average and up to 1.1 eV off, and five vacancies other than O's in compounds with a gap were 0.2 to 1.1 eV too low; no alloy or metallic compound was checked, and of magnetic compounds only two oxides, whose O vacancies were 0.3 and 0.9 eV too high."}, "notes": ["It is in a supercell of 64 atoms that repeats every 13.1 Å.", "The 4f electrons of Ho are held in the core, so a vacancy's electrons or holes can't change their number here. If they do in the real crystal, the vacancy takes less energy.", "In the compound the chemical potential of K is at most its element's, and wherever it is lower, the vacancy costs less by as much.", "This functional tends to spread holes that may really be localised, with a distortion and a deep level, and no starting structure was made to localise a single one.", "Only the neutral defect was calculated, though in a crystal with a gap a charged one may cost less.", "An element's sites are numbered in the order in which the structure lists them.", "The values leave out spin–orbit coupling.", "The remaining notes are on the crystal's structure and ground state.", "Ho is calculated as trivalent, with its 4f electrons held in the core, so their moment and levels are left out. Its PAW file is pslibrary's, regenerated with an added f projector that was set by agreement with VASP.", "Without spin–orbit coupling, the gap in r²SCAN+rVV10 of a compound of Pb, Bi or Po can be far wider than the real one, as it is in PbTe and Bi₂Te₃.", "With spin–orbit coupling a gap in r²SCAN+rVV10 is usually too narrow, so it needn't be nearer the real one than the gap without.", "The ground state's values with spin–orbit coupling are our DFT code's without it, plus the changes that VASP finds in r²SCAN, since our DFT code can't add it with our PAW files that hold 4f electrons in the core."], "caution": "The crystal's structure or ground state is in some doubt; see the notes after the results.", "values": {"formation_energy_with_its_atom_put_in_its_element_eV": 3.07, "the_same_with_no_atom_moved_eV": 3.14, "element_as": "bcc K (space group Im-3m)", "change_of_net_moment_without_4f_moments_muB": null}, "structure": {"cell": {"a": 8.937, "c": 24.293}, "sites": [["K", "3a", 0, 0, 0], ["K", "9e", 0.5, 0, 0], ["Ho", "9d", 0.5, 0, 0.5], ["Bi", "3b", 0, 0, 0.5], ["Te", "6c", 0, 0, 0.2366], ["Te", "18h", 0.164, 0.836, 0.0962]], "relaxed_in": "r²SCAN+rVV10", "starting_structure": "a calculated one from the Alexandria database"}, "ground_state": {"method": "r²SCAN+rVV10", "program": "our DFT code", "energy_above_hull_meV_per_atom": 3, "magnetic_order_without_4f_moments": "none"}, "notes_on_the_results": {"notes": ["Of the sites that DFT relaxed, the cheapest is K1.", "Relaxing moves the nearest atoms: 6 Te by 0.01 Å inwards.", "It has no moment in this cell, where both spins share an odd number of electrons equally, though a lone vacancy would have at least one unpaired. The crystal's gap in r²SCAN+rVV10 is 1.97 eV, and the vacancy leaves 1.0 holes in the valence band or near it. Electrons or holes crowd the band of so small a cell, and an estimate of that, 0.05 eV, has been taken off the energy.", "A learned potential (PET-OMat) gave DFT its first guesses, and found no other low minimum by pushing the atoms around this vacancy. Also relaxed: K2, 0.16 eV higher (its largest move is K's 0.15 Å).", "The remaining notes are on the crystal's structure and ground state.", "The ground state's band edges weren't searched for again with spin–orbit coupling, so its gap with that may be too wide."]}, "run_times": {"this_property": ["The learned potential PET-OMat, relaxations of a supercell with a vacancy (63 atoms, 2 defect positions): 41 s on 16 vCPUs (AMD EPYC).", "Our DFT code, r²SCAN+rVV10 relaxation in a fixed cell, 3 runs (4 k-points): from 16 s (64 atoms, 4 steps) to 26 s (63 atoms, 5 steps) on 16 vCPUs (AMD EPYC), summing to 61 s.", "Our DFT code, r²SCAN+rVV10 single point, 8 runs (63 atoms): from 10 s (4 k-points) to 52 s (4 k-points, spin-polarised) on 16 vCPUs, summing to 3.5 min.", "Our DFT code, r²SCAN+rVV10 single point, 2 runs (16 atoms): 21 s (16 k-points) and 29 s (32 k-points) on 4 vCPUs (Intel Xeon).", "Together these used 87 vCPU-minutes.", "Its runs, timed or not, include those on the perfect crystal, but not any shared ones behind its element's energy."]}}